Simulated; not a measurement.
{"formula": "ErZnAsO", "space_group": "P4/nmm", "property": "electronic permittivity and Born charges", "method": {"name": "HSE06 perturbation theory, with the ions held, on the structure from r²SCAN", "program": "our DFT code", "known_error": "In our tests of HSE06 on 19 crystals without moments, the electronic permittivity was typically 2% from the measured one, and at worst 35% too low, but no tested crystal had 4f in the core."}, "notes": ["The indices and the reflectance, at normal incidence, hold well below the gap and above the vibrations, and the polarisability is by Clausius and Mossotti's relation. A single permittivity is a mean over directions, and the single index and the reflectance follow from the mean electronic permittivity. The principal indices are listed lowest first, and the birefringence is their spread.", "Tensors have x along a and y in the plane of a and b, and a Born tensor is that of the atom at its site's listed position, with a row for each direction of the field.", "The structure's stability wasn't tested in HSE06.", "The remaining notes are on the crystal's structure and ground state.", "Er is calculated as trivalent, with its 4f electrons held in the core, so their moment and levels are left out. Its PAW file is pslibrary's, regenerated with an added f projector that was set by agreement with VASP.", "The gap in r²SCAN is typically 20 to 30% too narrow, by our tests."], "structure": {"origin_choice": 2, "cell": {"a": 3.901, "c": 8.821}, "sites": [["Er", "2c", 0.25, 0.25, 0.3799], ["Zn", "2a", 0.75, 0.25, 0], ["As", "2c", 0.25, 0.25, 0.817], ["O", "2b", 0.75, 0.25, 0.5]], "relaxed_in": "r²SCAN", "starting_structure": "a calculated one from the Materials Project"}, "values": {"electronic_permittivity": 8.58, "refractive_index": 2.93, "principal_refractive_indices": [2.635, 3.067, 3.067], "birefringence": 0.432, "reflectance_below_the_gap": 0.241, "electronic_polarisability_Å3_per_formula_unit": 11.5, "electronic_permittivity_tensor": [[9.4, 0, 0], [0, 9.4, 0], [0, 0, 6.94]], "born_charges_e": [{"site": "Er", "mean": 4.66, "tensor": [[4.56, 0, 0], [0, 4.56, 0], [0, 0, 4.84]]}, {"site": "Zn", "mean": 1.56, "tensor": [[1.89, 0, 0], [0, 1.89, 0], [0, 0, 0.88]]}, {"site": "As", "mean": -2.87, "tensor": [[-3.34, 0, 0], [0, -3.34, 0], [0, 0, -1.93]]}, {"site": "O", "mean": -3.34, "tensor": [[-3.11, 0, 0], [0, -3.11, 0], [0, 0, -3.79]]}]}, "ground_state": {"method": "r²SCAN", "program": "our DFT code", "energy_above_hull_meV_per_atom": 0, "magnetic_order_without_4f_moments": "none"}, "run_times": {"this_property": ["Our DFT code, HSE06 single point (8 atoms, 32 k-points): 20 s on 16 vCPUs (AMD EPYC).", "Our DFT code, HSE06 DFPT permittivity and Born charges with their ground state (8 atoms, 32 k-points, 1,176-point k-mesh for the field's response in a reduced basis, 2,048-point k-mesh for the sum of the electric susceptibility, 18-point k-mesh for the exact exchange in that response): 3.5 min on 32 vCPUs (AMD EPYC).", "Together these used 2.0 vCPU-hours."]}}